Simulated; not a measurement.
{"property": "core-level binding energies and their shifts (XPS)", "surface": "α-cristobalite SiO₂(101) with 4.9 single silanols per nm²", "species": "What this step leaves on the surface.", "step": "Ligand's removal by a hydrogen atom, on α-cristobalite SiO₂(101) with 4.9 single silanols per nm²: first VO(OiPr)₃ binds at O–H and loses OiPr as iPrOH; and in this step an H atom takes the grafted group's OiPr, as iPrOH", "equation": "O–VO(OiPr)₂* + H → O–VO(OiPr)* + iPrOH", "notation": "A star marks what is bound to the surface. The atoms before a grafted atom count the surface's hydrogens that its ligands have taken, and it may be bonded to more. OiPr is isopropoxo.", "molecules": ["VO(OiPr)₃, triisopropoxooxovanadium", "H, hydrogen atom", "iPrOH, isopropanol"], "structure_from": "r²SCAN+rVV10 in our DFT code relaxed it, after a search with a learned potential. In that functional the step's energy is -0.89 eV, where a negative one is downhill. That doesn't show that the step occurs, and the product may have lower forms.", "series": ["Core levels after a step on α-cristobalite SiO₂(101) with 4.9 single silanols per nm²: first VOL₃ binds at O–H and loses L as HL; and in this step an H atom takes the grafted group's L, as HL, changing the ligand L"], "slab": "The slab was cut from the bulk crystal, with two sheets of tetrahedra. Its lowest layers are held at the bulk's places, and their cut bonds are capped with H. Its top was annealed with the learned potential PET-MAD-S 1.6, and r²SCAN+rVV10 then chose among several forms. Here its cell has 66 O, 32 Si, 22 H, V and 3 C in all, on 1.63 nm², which makes 0.61 of the added species per nm².", "definition": "A binding energy is the energy that takes one electron out of that atom's core shell, with the other electrons relaxed and the nuclei held, as in the main line of an X-ray photoelectron spectrum (XPS). It counts from the clean face's vacuum level, with the substrate's own lines held where they are on the clean face, as spectra are aligned in practice. A measured spectrum counts from the sample's Fermi level, and so lies several eV lower, so it's the distances between the lines here, the substrate's included, that compare with one. A shift is this line less the other, so that a positive one is a higher binding energy. Its initial-state part is the change in the depth of the shell's Kohn–Sham level without a hole, and its final-state part is the rest, which is negative where the hole is better screened. Satellites, multiplets and vibrations are left out.", "method": "Plane-wave PAW DFT in VASP 6.6.1, in r²SCAN, HSE06 and PBEsol, all on that one structure, with a cutoff of 450 eV, real-space projectors, Gaussian smearing of 0.05 eV, the Γ point, and the Coulomb kernel cut off across the vacuum. The PAW files are O, Si_GW, H, V_sv and C. Each energy is the difference of two self-consistent total energies, with and without the hole (ΔSCF). The hole is spherical and has no spin, and the rest of the core is frozen. The runs are spin-polarised, with the total moment held at 1 μB. The electron leaves the slab. Our own classical correction turns the thin slab, with a hole in every cell, into a thick solid with one hole. It treats the hole as a charge in a layered dielectric (after Komsa and Pasquarello, Phys. Rev. Lett. 110, 095505, 2013), whose permittivity is the slab's own answer to a field in r²SCAN. With a hole the bands' fillings are held, with few or no empty bands, so VASP's warnings of too few bands and of their order are expected. The energy is minimised until a step gains under 3 meV, or for at most 21 steps (twice, if those still gain over 30), in PBEsol from the ground state's orbitals, and then in each other functional from the last one's. That aims at the state which grows out of the ground state, though where the hole pulls an empty level down, electrons can drift into it. Charges are Bader's, from critic2, and count the hole's own. They're only a rough guide to a shift, since a hole makes its atom's basin swell, and the border between two atoms of one element moves easily. So a species' gain of Bader electrons overstates what the hole draws from the slab, most of all where its atom is bonded to the surface. A bond here is a distance within about 0.4 Å of the sum of two covalent radii.", "scale": "The calculation gives only differences, so each functional is made to match one measured line of each element, which no shift depends on: V 2p3/2 at 512.1 eV from the Fermi level in vanadium (as given by the X-Ray Data Booklet), with HSE06 made to match r²SCAN on VOCl3 gas instead; O 1s at 539.9 eV in H2O gas (as given by Ozaki et al., 2016); C 1s at 290.84 eV in CH4 gas (as given by Wang and Chong, 2025); Si 2p3/2 at 107.1 eV in SiH4 gas (our estimate from the 107.3 eV that Ozaki et al., 2016 give for Si 2p, which we take for the doublet's centre). ", "known_errors": "Our lab check was on OH, water and small molecules on oxides, half of them on TiO₂. r²SCAN missed 14 measured shifts between two lines of one element in one sample by 0.30 eV on average, or 11% of their mean size (HSE06 by 0.31 eV and PBEsol by 0.29 eV), and by 1.1 at most, and had the right sign in 14 of the 14 of 0.2 eV or more. It missed 4 distances between lines of unlike elements by 0.34 eV on average, or 0.16% (HSE06 by 0.26 eV and PBEsol by 0.53 eV), and by 0.5 at most. That met our own marks. It had no case like this one, with such a species on this sort of substrate, so these values' errors may be larger. A transition metal's own line in a compound is less sure: r²SCAN missed 6 measured shifts of Ti, Cr, Fe and Co between gases by 0.45 eV on average, or 18% (HSE06 by 0.30 eV). The scale of V is set in a metallic crystal, and carries over to other materials less well. On such scales r²SCAN's binding energies of gases were off from measurements by -0.1 to +0.1 eV for Sn, -1.2 to -0.3 eV for Ti, -1.1 to -0.3 eV for Cr, +0.3 to +0.4 eV for Fe and +0.2 to +0.9 eV for Co (at most 0.3%), and no other element was tested. A distance between such a line and another element's has that error too, and shifts between like compounds should be surer. On the molecules by which we chose the PAW files, r²SCAN's shifts differed on average from those of all-electron PySCF, whose whole core relaxes, by 0.21 eV for V (5%; 2 molecules; 0.01 eV in the final-state part alone), 0.03 eV for O (2%; 8 molecules; 0.05 eV in the final-state part alone), 0.05 eV for C (1%; 10 molecules; 0.03 eV in the final-state part alone) and 0.18 eV for Si (7%; 6 molecules; 0.11 eV in the final-state part alone). In tests on a few insulators and semiconductors, a line moved by 0.03 eV on average and 0.16 at most with the holes twice as far apart, at the same coverage (21 holes, in PBEsol); by 0.03 eV on average and 0.10 at most with a thicker slab (9 holes, in PBEsol); by 0.01 eV on average and 0.08 at most with a finer k-mesh (15 holes, in PBEsol); by 0.03 eV on average and 0.13 at most with a cutoff of 600 eV and exact projectors (9 holes, in r²SCAN). Between our thin slabs of one compound, the distance of the substrate's own lines from each other varies by up to about 0.4 eV (0.7 in SrTiO₃). No shift of a surface species from a free molecule was checked against measurements, and such a one also has the error of the face's vacuum level. The lines are for this coverage, and include the field of the species in the other cells. In three PBEsol tests outside metals, a quarter of the coverage moved a line by 0.14 to 0.37 eV, or 14 to 27% of the species' change to the vacuum level. A line also depends on its structure: bonds 0.02 Å shorter moved one molecule's Hf 4f by 0.22 eV.", "substrate": {"about": "Its own lines are of a hole on one atom near the clean slab's middle, which is only 4 Å under its outermost atoms, moved by their initial-state shifts to the mean of that element's atoms there.", "binding_energy_eV": {"Si 2p3/2": {"r²SCAN": 108.64, "HSE06": 108.69, "PBEsol": 108.4}, "O 1s": {"r²SCAN": 537.97, "HSE06": 537.95, "PBEsol": 537.94}}, "electronic_permittivity_in_the_slab's_middle_in_r²SCAN": 2.2, "change_of_the_vacuum_level_from_the_clean_face's_in_r²SCAN_eV": 0.12}, "lines": [{"line": "V 2p3/2", "atom": "V1", "which_is": "V in C3H7O2V, bonded to 2 O, and to 2 O of the surface", "atoms_like_it_with_itself": 1, "bond_lengths_ang": {"O": [1.58, 1.85], "surface O": [1.85, 2.09]}, "height_over_the_clean_face's_outermost_heavy_atom_ang": 0.9, "doubt": "The atom has a moment, so its measured line is split by the hole's spin, and this is only about the mean of those parts.", "binding_energy_eV": {"r²SCAN": 521.48, "HSE06": 521.43, "PBEsol": 521.04}, "shifts": [{"from": "free VO(OiPr)3's V bonded to 4 O", "eV": {"r²SCAN": -0.85, "HSE06": -1.08, "PBEsol": -0.84}, "initial-state_part_in_r²SCAN_eV": -0.93, "final-state_part_in_r²SCAN_eV": 0.08}], "in_r²SCAN": {"bader_charge_without_and_with_the_hole_e": [2.01, 1.86], "species'_gain_of_bader_electrons_with_the_hole": 0.42, "moment_without_and_with_the_hole_muB": [0.99, 1.13], "correction_for_the_hole's_images_already_included_eV": 2.17}}, {"line": "O 1s", "atom": "O2", "which_is": "O in C3H7O2V, bonded to C and V", "atoms_like_it_with_itself": 1, "bond_lengths_ang": {"C": [1.43], "V": [1.85]}, "hydrogen_bonds": ["accepted from O, 1.68 Å from the H"], "height_over_the_clean_face's_outermost_heavy_atom_ang": 1.3, "binding_energy_eV": {"r²SCAN": 536.47, "HSE06": 536.44, "PBEsol": 536.61}, "shifts": [{"from": "the substrate's own line", "eV": {"r²SCAN": -1.51, "HSE06": -1.51, "PBEsol": -1.33}, "initial-state_part_in_r²SCAN_eV": -0.68, "final-state_part_in_r²SCAN_eV": -0.83}, {"from": "free VO(OiPr)3's O bonded to C and V", "eV": {"r²SCAN": -0.35, "HSE06": -0.41, "PBEsol": -0.31}, "initial-state_part_in_r²SCAN_eV": -0.01, "final-state_part_in_r²SCAN_eV": -0.34}], "in_r²SCAN": {"bader_charge_without_and_with_the_hole_e": [-1.17, -0.71], "species'_gain_of_bader_electrons_with_the_hole": 0.21, "correction_for_the_hole's_images_already_included_eV": 2.2}}, {"line": "C 1s", "atom": "C3", "which_is": "C in C3H7O2V, bonded to H, O and 2 C", "atoms_like_it_with_itself": 1, "bond_lengths_ang": {"H": [1.1], "O": [1.43], "C": [1.52, 1.52]}, "height_over_the_clean_face's_outermost_heavy_atom_ang": 2.0, "binding_energy_eV": {"r²SCAN": 291.52, "HSE06": 291.58, "PBEsol": 291.53}, "shifts": [{"from": "free VO(OiPr)3's C bonded to H, O and 2 C", "eV": {"r²SCAN": -0.44, "HSE06": -0.45, "PBEsol": -0.46}, "initial-state_part_in_r²SCAN_eV": 0.07, "final-state_part_in_r²SCAN_eV": -0.51}], "in_r²SCAN": {"bader_charge_without_and_with_the_hole_e": [0.51, -0.55], "species'_gain_of_bader_electrons_with_the_hole": 0.13, "correction_for_the_hole's_images_already_included_eV": 2.26}}, {"line": "O 1s", "atom": "O4", "which_is": "O in C3H7O2V, bonded to V", "atoms_like_it_with_itself": 1, "bond_lengths_ang": {"V": [1.58]}, "height_over_the_clean_face's_outermost_heavy_atom_ang": 2.2, "binding_energy_eV": {"r²SCAN": 536.16, "HSE06": 536.22, "PBEsol": 536.25}, "shifts": [{"from": "the substrate's own line", "eV": {"r²SCAN": -1.81, "HSE06": -1.74, "PBEsol": -1.69}, "initial-state_part_in_r²SCAN_eV": -0.66, "final-state_part_in_r²SCAN_eV": -1.15}, {"from": "free VO(OiPr)3's O bonded to V", "eV": {"r²SCAN": -0.26, "HSE06": -0.32, "PBEsol": -0.31}, "initial-state_part_in_r²SCAN_eV": 0.02, "final-state_part_in_r²SCAN_eV": -0.28}], "in_r²SCAN": {"bader_charge_without_and_with_the_hole_e": [-0.82, -0.49], "species'_gain_of_bader_electrons_with_the_hole": 0.3, "moment_without_and_with_the_hole_muB": [-0.11, -0.03], "correction_for_the_hole's_images_already_included_eV": 2.18}}, {"line": "C 1s", "atom": "C5", "which_is": "C in C3H7O2V, bonded to 3 H and C", "atoms_like_it_with_itself": 2, "bond_lengths_ang": {"H": [1.09, 1.09, 1.09], "C": [1.52]}, "height_over_the_clean_face's_outermost_heavy_atom_ang": 3.4, "binding_energy_eV": {"r²SCAN": 289.95, "HSE06": 289.95, "PBEsol": 289.95}, "shifts": [{"from": "free VO(OiPr)3's C bonded to 3 H and C", "eV": {"r²SCAN": -0.37, "HSE06": -0.39, "PBEsol": -0.38}, "initial-state_part_in_r²SCAN_eV": 0.02, "final-state_part_in_r²SCAN_eV": -0.39}], "in_r²SCAN": {"bader_charge_without_and_with_the_hole_e": [0.0, -1.08], "species'_gain_of_bader_electrons_with_the_hole": 0.11, "correction_for_the_hole's_images_already_included_eV": 2.39}}, {"line": "O 1s", "atom": "O6", "which_is": "surface O bonded to H and Si, and to V of the species", "atoms_like_it_with_itself": 1, "bond_lengths_ang": {"H": [0.97], "Si": [1.68], "species V": [2.09]}, "height_over_the_clean_face's_outermost_heavy_atom_ang": 0.0, "binding_energy_eV": {"r²SCAN": 539.72, "HSE06": 539.79, "PBEsol": 539.61}, "shifts": [{"from": "the substrate's own line", "eV": {"r²SCAN": 1.75, "HSE06": 1.83, "PBEsol": 1.67}, "initial-state_part_in_r²SCAN_eV": 1.56, "final-state_part_in_r²SCAN_eV": 0.19}], "in_r²SCAN": {"bader_charge_without_and_with_the_hole_e": [-1.46, -0.94], "correction_for_the_hole's_images_already_included_eV": 2.06}}, {"line": "O 1s", "atom": "O7", "which_is": "surface O bonded to Si, and to V of the species", "atoms_like_it_with_itself": 1, "bond_lengths_ang": {"Si": [1.6], "species V": [1.85]}, "height_over_the_clean_face's_outermost_heavy_atom_ang": -0.3, "binding_energy_eV": {"r²SCAN": 536.45, "HSE06": 536.46, "PBEsol": 536.5}, "shifts": [{"from": "the substrate's own line", "eV": {"r²SCAN": -1.52, "HSE06": -1.49, "PBEsol": -1.45}, "initial-state_part_in_r²SCAN_eV": -0.82, "final-state_part_in_r²SCAN_eV": -0.7}], "in_r²SCAN": {"bader_charge_without_and_with_the_hole_e": [-1.45, -0.83], "correction_for_the_hole's_images_already_included_eV": 2.07}}], "agreement_of_the_functionals": {"shifts_whose_sign_they_agree_on": 9, "shifts_whose_sign_they_disagree_on": 0, "their_mean_span": "0.11 eV, or 11% of the shifts' mean size"}, "clean_face's_top_atoms'_binding_energies_in_r²SCAN_eV": ["O bonded to H and Si, 0.3 Å deep: 538.52", "O bonded to 2 Si, 1.3 Å deep: 538.13", "O bonded to 2 Si, 1.9 Å deep: 538.04", "O bonded to 2 Si, 2.9 Å deep: 537.98"], "structure": {"about": "In Å, with z along the outward normal. The atoms with lines are numbered, and the rest of the species and the slab's nearest atoms follow.", "cell_ang": [[12.857, 0.0, 0.0], [-2.052, 12.692, 0.0], [0.0, 0.0, 23.0]], "atoms": ["V1 0.00 0.00 0.00", "O2 0.13 1.82 0.31", "C3 1.14 2.47 1.09", "O4 0.29 -0.95 1.23", "C5 0.64 2.65 2.51", "O6 1.84 -0.15 -0.98", "O7 -1.32 -0.39 -1.24", "C 1.50 3.79 0.42", "H 1.41 3.13 3.13", "H 0.40 1.69 2.95", "H -0.25 3.28 2.51", "H 2.03 1.83 1.10", "H 2.31 4.28 0.95", "H 1.82 3.62 -0.61", "H 0.64 4.46 0.40", "H 2.16 -1.07 -0.92", "Si -1.61 -0.98 -2.69", "Si 2.19 0.65 -2.41", "H -1.11 2.73 -0.37", "O 0.87 1.49 -2.71", "O -1.14 0.11 -3.82", "O 2.42 -0.49 -3.51", "O -0.76 -2.34 -2.90", "O -1.83 3.21 -0.85", "O -3.15 -1.40 -2.97", "O 3.47 1.62 -2.25", "O 2.26 5.02 -2.93", "O -0.27 4.89 -2.25", "O 2.34 -3.35 -1.31", "O 4.06 6.06 -1.23", "Si -0.33 1.51 -3.81", "Si 3.81 5.38 -2.69", "Si 0.79 5.64 -3.19", "Si -1.53 3.87 -2.29", "O 4.62 3.98 -2.80", "O 4.59 -1.68 -2.70", "H 3.21 -3.47 -0.90"]}, "run_times": ["the ground state of a slab in VASP, in PBEsol and then r²SCAN and then HSE06, with its answer to a field (124 atoms): 2,623 s on 16 vCPUs (AMD EPYC).", "a core hole of a slab in VASP, in PBEsol and then r²SCAN and then HSE06, 7 runs (124 atoms): 1,224 to 2,603 s each on 16 vCPUs (AMD EPYC, Intel Xeon)."]}